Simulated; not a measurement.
{"formula": "ScAsO3", "space_group": "C2/c", "property": "effective masses", "method": {"name": "r²SCAN without spin–orbit coupling or phonons, as the bare bands' conductivity masses, averaged over each edge's carriers at 300 K", "program": "The DFT code and BoltzTraP2 26.3.1", "known_error": "We have no test on bands as narrow as its holes', whose masses depend strongly on the functional, and whose real carriers often hop as small polarons, while in our tests the electrons' masses of 12 semiconductors were 8% off HSE06's."}, "notes": ["A carrier's mass is the harmonic mean over directions.", "The distance to the next band is the least at one k-point, among the states within 0.1 eV of the edge.", "Coordinates of k are in the reciprocal axes of the conventional cell.", "The remaining notes are on the crystal's structure and ground state.", "The gap in r²SCAN is typically 20 to 30% too narrow, by our tests."], "caution": "The crystal's structure or ground state is in some doubt; see the notes after the results.", "structure": {"cell": {"a": 9.754, "b": 5.909, "c": 9.91, "beta": 106.75}, "sites": [["Sc", "4c", 0.25, 0.25, 0], ["Sc", "4e", 0, 0.2393, 0.25], ["As", "8f", 0.1546, 0.3842, 0.656], ["O", "8f", 0.089, 0.334, 0.0922], ["O", "8f", 0.1563, 0.4682, 0.8297], ["O", "8f", 0.1682, 0.0322, 0.3554]], "relaxed_in": "r²SCAN", "starting_structure": "a guess, made by putting other elements into another crystal's structure, and relaxing or resizing it with learned potentials"}, "values": {"electron_mass_mₑ": 1.5, "electron_masses_by_direction_mₑ": {"at 6° from [10−1]": 1.1, "along b": 1.6, "at 5° from [101]": 2.1}, "electron_density_of_states_mass_mₑ": 2.7, "effective_density_of_conduction_states_at_300_K_per_cm3": 1.1e+20, "conduction_bottom_at": "zone-boundary point k = (1, 0, 0)", "distance_to_the_next_conduction_band_eV": 0.08, "hole_mass_mₑ": 7.7, "hole_masses_by_direction_mₑ": {"at 6° from a": 4.7, "at 6° from the normal to the ab plane": 10, "along b": 12}, "hole_density_of_states_mass_mₑ": 15, "effective_density_of_valence_states_at_300_K_per_cm3": 1.5e+21, "valence_top_at": "near k = (1, 0.2, 0)", "distance_to_the_next_valence_band_eV": 0.0}, "ground_state": {"method": "r²SCAN", "program": "dft", "energy_above_hull_meV_per_atom": 34, "magnetic_order": "none"}, "notes_on_the_results": {"notes": ["The valence band comes within 0.02 eV of its top at the zone-boundary point k = (1, 0, 0) too.", "The remaining notes are on the crystal's structure and ground state.", "Another structure of this formula, one from Alexandria in space group R3m, lies 5 meV per atom below the crystal."]}, "run_times": {"this_property": ["r²SCAN single point with band energies, 5 runs (20 atoms, 32 k-points): from 9 s (bands at 72 k-points) to 28 s (bands at 320 k-points) on 16 vCPUs (AMD EPYC), summing to 93 s.", "r²SCAN single point with band energies (20 atoms, 32 k-points, bands at 1 k-point): 11 s on 4 vCPUs (AMD EPYC).", "BoltzTraP2, band interpolation and Boltzmann transport (20 atoms, 8 bands, 590 irreducible k-points): 10 s on 4 vCPUs (AMD EPYC).", "Together these used 26 vCPU-minutes."]}}